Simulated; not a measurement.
{"formula": "Na2PtH4", "space_group": "I4/mmm", "property": "lattice thermal conductivity", "of": {"temperature_K": 300}, "method": {"name": "the phonons' Boltzmann equation with three-phonon, four-phonon and isotope scattering, and wave-like tunnelling between branches, on forces from r²SCAN", "program": "The DFT code, phono3py 4.13 and FourPhonon 1.3, with our own scripts for the force constants", "known_error": "In our test of r²SCAN near 300 K on 7 crystals with such strongly damped phonons, it was typically a factor of 1.4 from the measured value, and mostly too low. None of those was a metal or a magnet, or held hydrogen."}, "notes": ["The conductivity is a mean over directions, for the perfect lattice as it is at 0 K, whether or not that survives to this temperature.", "The force constants were fitted to the forces in 98 randomly displaced supercells, with Born charges found by perturbation theory with r²SCAN.", "The strongest bonds set the cubic forces' share, which says little of a loosely held atom.", "The carriers' medians are weighted by the heat that each mode carries, and that of the free path needn't be the product of the other two. These medians follow whichever modes still carry the heat, so more scattering can raise them.", "Branches are counted from the lowest at each wavevector.", "The phonons' mesh has 1,694 wavevectors, and a listed mode's share of the heat is that of all its equivalent wavevectors together. The modes nearest Γ also stand for the longer waves that the mesh misses, so their shares, and those of the lowest frequencies, depend on the mesh.", "Tunnelling between branches is in the conductivity, and is left out of the shares of the heat and of the medians.", "The grains' walls are taken to scatter every phonon. The values by axis within one grain have the bulk crystal's tunnelling.", "Hydrogen's zero-point motion is large, and its effect on the force constants is left out. In our test, r²SCAN gave LiH 1.5 times its measured conductivity, and NaH 3 times a pressed pellet's.", "Wavevectors q are in the reciprocal axes of the conventional cell.", "The values leave out spin–orbit coupling.", "The remaining notes are on the crystal's structure and ground state.", "The gap in r²SCAN is typically 20 to 30% too narrow, by our tests.", "With spin–orbit coupling a gap in r²SCAN is usually too narrow, so it needn't be nearer the real one than the gap without."], "caution": "Some of these results are doubtful; see the notes after them.", "values": {"conductivity_W_per_m_K": 3.5, "conductivity_by_axis_W_per_m_K": {"a": 4.0, "b": 4.0, "c": 2.6}, "isotopically_pure_conductivity_W_per_m_K": 3.5, "conductivity_in_100_nm_grains_W_per_m_K": 2.8, "conductivity_by_axis_within_one_100_nm_grain_W_per_m_K": {"a": 3.0, "b": 3.0, "c": 2.2}, "frequency_below_which_heat_is_carried_in_100_nm_grains_cm-1": {"50%": 53, "90%": 152}, "percent_of_heat_by_the_lowest_three_branches_in_100_nm_grains": 80, "lattice_thermal_diffusivity_mm2_per_s": 1.9, "isochoric_heat_capacity_MJ_per_m3_K": 1.87, "heat_carriers": {"median_free_path_nm": 17, "median_speed_km_per_s": 1.7, "median_lifetime_ps": 10, "percent_of_heat_capacity_that_carries_half_the_heat": 3.1}, "frequency_below_which_heat_is_carried_cm-1": {"50%": 47, "90%": 144}, "percent_of_heat_by_frequency_cm-1": {"0 to 20": 7, "20 to 40": 29, "40 to 60": 33, "60 to 80": 13, "80 to 100": 1, "100 to 120": 0, "120 to 140": 4, "140 to 160": 6, "160 to 180": 2, "over 180": 4}, "percent_of_heat_by_branch": {"1": 24, "2": 30, "3": 31, "4": 2, "5": 2, "6": 4, "7 to 21": 7}, "modes_that_carry_the_most_heat": [{"branch": 3, "at": "q = (1/11, 0, 0)", "equivalent_wavevectors": 4, "frequency_cm-1": 20, "speed_km_per_s": 3.4, "lifetime_ps": 74, "percent_of_heat": 4.7}, {"branch": 2, "at": "q = (1/11, 0, 1/7)", "equivalent_wavevectors": 8, "frequency_cm-1": 19, "speed_km_per_s": 2.0, "lifetime_ps": 59, "percent_of_heat": 2.7}, {"branch": 3, "at": "q = (1/11, 1/11, 0)", "equivalent_wavevectors": 4, "frequency_cm-1": 25, "speed_km_per_s": 3.0, "lifetime_ps": 61, "percent_of_heat": 2.6}, {"branch": 3, "at": "q = (2/11, 1/11, 0)", "equivalent_wavevectors": 8, "frequency_cm-1": 41, "speed_km_per_s": 2.9, "lifetime_ps": 30, "percent_of_heat": 2.1}, {"branch": 3, "at": "q = (1/11, 0, 1/7)", "equivalent_wavevectors": 8, "frequency_cm-1": 28, "speed_km_per_s": 3.0, "lifetime_ps": 15, "percent_of_heat": 1.5}, {"branch": 3, "at": "q = (2/11, 1/11, 1/7)", "equivalent_wavevectors": 16, "frequency_cm-1": 44, "speed_km_per_s": 2.7, "lifetime_ps": 12, "percent_of_heat": 1.4}, {"branch": 1, "at": "q = (1/11, 1/11, 1/7)", "equivalent_wavevectors": 8, "frequency_cm-1": 21, "speed_km_per_s": 1.9, "lifetime_ps": 43, "percent_of_heat": 1.4}, {"branch": 3, "at": "q = (2/11, 0, 0)", "equivalent_wavevectors": 4, "frequency_cm-1": 39, "speed_km_per_s": 3.0, "lifetime_ps": 32, "percent_of_heat": 1.3}], "heat_capacity_weighted_anharmonic_linewidth_percent_of_frequency": 7.2, "that_linewidth_without_four_phonon_scattering_percent": 2.9, "cubic_forces_at_classical_thermal_displacements_percent_of_harmonic": 23, "four_phonon_percent_of_heat_carrying_phonons_scattering": 13, "tunnelling_percent_of_conductivity": 7}, "structure": {"cell": {"a": 5.209, "c": 6.627}, "sites": [["Na", "4d", 0, 0.5, 0.25], ["Pt", "2a", 0, 0, 0], ["H", "8h", 0.2231, 0.2231, 0]], "relaxed_in": "r²SCAN", "starting_structure": "a measured one, of the deuterated compound, from the Crystallography Open Database"}, "ground_state": {"method": "r²SCAN", "program": "dft", "energy_above_hull_meV_per_atom": 0, "magnetic_order": "none"}, "notes_on_the_results": {"notes": ["The conductivity would be 19% higher without four-phonon scattering, and 2% lower in the relaxation-time approximation.", "Our own correction for the longest sound waves, which phono3py's mesh samples poorly, gives 7% of the conductivity.", "Tunnelling isn't calculated again for the mean values without four-phonon scattering, with one isotope of each element and in grains, but is held at 0.25 W/(m K).", "By the fitted force constants, the lowest optical mode at Γ is 141 cm⁻¹, moving the atoms mostly perpendicular to c, with 81% of its kinetic energy on Na and 19% on Pt; and the lowest mode of the waves that double the cell, at q = (1/2, 0, 1/2), is 42 cm⁻¹, moving the atoms mostly perpendicular to c, with 89% of its kinetic energy on Pt.", "At 300 K its phonons are strongly damped. Heat then also shifts their frequencies, which is left out, and can change the value by a third or more.", "The widths and the four-phonon share may be too high, and the conductivity too low, since the crystal has stiff bonds, with phonons up to 2106 cm⁻¹, and where such bonds swing, as in a molecular ion, this method can overstate four-phonon scattering.", "A separate calculation of its harmonic spectrum, by frozen waves, found no imaginary mode at its own wavevectors."]}, "run_times": {"this_property": ["Drawing of randomly displaced supercells: 1 s on 4 vCPUs (Intel Xeon).", "r²SCAN single point, 96 runs: from 8 s (21 atoms, 24 k-points) to 20 s (35 atoms, 16 k-points) on 4 vCPUs (AMD EPYC), summing to 21 min.", "r²SCAN single point, 6 runs: from 7 s (28 atoms, 32 k-points) to 12 s (35 atoms, 45 k-points) on 16 vCPUs (AMD EPYC), summing to 55 s.", "r²SCAN DFPT permittivity and Born charges with their ground state (7 atoms, 192 k-points, further k-points of its own for the field's response): 14 s on 4 vCPUs (AMD EPYC).", "phono3py and FourPhonon, phonon Boltzmann transport with three-phonon scattering and randomly sampled four-phonon processes, after a fit of force constants to given forces (7 atoms, 1,694 three-phonon q-points): 4.3 min on 16 vCPUs (AMD EPYC).", "Together these used 2.8 vCPU-hours."]}}